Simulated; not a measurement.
{"formula": "Bi6TiV2O16", "space_group": "C2", "property": "spin–orbit splittings at the band edges", "method": {"name": "r²SCAN with spin–orbit coupling", "program": "dft", "known_error": "In our tests on 11 semiconductors with no atom heavier than tellurium, r²SCAN's split-off energies were typically 5% under the measured ones (in Carrier and Wei, arXiv:cond-mat/0403409), while its gaps are usually too narrow, and its spin splittings have had only one test against measurement (Sakano et al., arXiv:1205.3005)."}, "notes": ["The bands, and so the gap, were made self-consistent with spin–orbit coupling, with no atom moved.", "Coordinates of k are in the reciprocal axes of the conventional cell."], "structure": {"cell": {"a": 15.642, "b": 5.554, "c": 11.473, "beta": 133.17}, "sites": [["Bi", "4c", 0.0059, 0, 0.3481], ["Bi", "4c", 0.164, 0.4983, 0.6794], ["Bi", "4c", 0.1757, 0.5588, 0.0157], ["Ti", "2a", 0, 0.966, 0], ["V", "4c", 0.1341, 0.4544, 0.2794], ["O", "2b", 0, 0.2461, 0.5], ["O", "2b", 0, 0.7611, 0.5], ["O", "4c", 0.0443, 0.6943, 0.1606], ["O", "4c", 0.0575, 0.1956, 0.1632], ["O", "4c", 0.1468, 0.4368, 0.4359], ["O", "4c", 0.1468, 0.7355, 0.8224], ["O", "4c", 0.1473, 0.915, 0.0664], ["O", "4c", 0.1499, 0.2307, 0.8182], ["O", "4c", 0.263, 0.4749, 0.3267]], "relaxed_in": "r²SCAN", "starting_structure": "a guess, made by putting other elements into another crystal's structure, and relaxing or resizing it with learned potentials"}, "values": {"r²SCAN_gap_without_the_coupling_eV": 2.57, "r²SCAN_gap_with_the_coupling_eV": 2.56, "valence_top_at": "near k = (0, 0.11, 0)", "conduction_bottom_at": "near k = (0.08, 0, −0.06)", "valence_spin_splitting_meV": 1, "conduction_spin_splitting_meV": 10, "conduction_spin_splitting_coefficient_α_eV_Å": 0.14}, "ground_state": {"method": "r²SCAN", "program": "dft", "energy_above_hull_meV_per_atom": 0, "magnetic_order": "none"}, "notes_on_the_results": {"notes": ["Without the coupling, neither edge is a threefold level that lies clear of the other bands, so no split-off energy is given.", "Spins at the valence edge: the band's two branches lie within 1 meV of each other. The edge lies 0.126 Å⁻¹ from Γ, where time reversal makes them meet, and 1.9 meV higher than the band there. That is more than the splitting, so the edge has been moved by something else, and no linear coefficient describes it.", "Spins at the conduction edge: the band's two branches lie 9.9 meV apart. The edge lies 0.037 Å⁻¹ from Γ, where time reversal makes them meet, and 2.1 meV lower than the band there. Near Γ they part by 2αk, with a linear coefficient α of 0.14 eV Å along [0 0 1], 0.09 roughly along [1 0 1], and 0.06 at right angles to both. The spins point towards the point or away from it, in a radial pattern, one way where k lies along [2 0 −3] and the other way where it lies across that. Their component along any one axis makes up at most 62% of their squared length, with each direction of k weighted by its splitting squared. Rashba's pattern makes up 2% of the spins' squared length, with the same weights.", "The remaining notes are on the crystal's structure and ground state.", "Without spin–orbit coupling, a wide gap in r²SCAN of an oxide of Bi is typically within about 10% of the measured edge of absorption."]}, "run_times": {"this_property": ["r²SCAN+SOC single point with band energies (25 atoms, 24 k-points, with a search for the band edges over many further k-points): 2.3 min on 16 vCPUs (AMD EPYC)."]}}